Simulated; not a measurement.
{"formula": "Na3Nd2ErS6", "space_group": "C2/m", "property": "orbital make-up of the electronic states", "method": {"name": "r²SCAN, with Löwdin's projections of the states", "program": "our DFT code", "known_error": "In our tests on 61 crystals, our DFT code and VASP agreed within 0.05 eV on a centre and 1 point on a share nine times in ten, but another choice of orbitals often changes a share by 10 to 60% of itself, and typically moves a centre by 0.1 eV, or by 0.3 for an early metal's d and 0.7 for a metal's p."}, "notes": ["Our DFT code projects the states on free atoms' orbitals, made orthogonal by Löwdin's method, and our own script averages over energy, so counts and shares are approximate.", "A shell's centre is the mean energy of the middle 80% of its filled states, over all its element's atoms, and its marks are the means around their 10% and 90% points. Its count includes its share of the bonds, so a formally empty shell has one too.", "Energies are from the valence-band top, and states are counted down to −17 eV. A shell may have gaps between its marks, so its centre is a mean and needn't be a level. Weight in a distant band can pull a mark far out, and the centre too.", "The shares of the highest filled and the lowest empty state are means over any states that are degenerate with them. Those within 0.3 eV can differ, since a flatter band nearby can outweigh that state.", "The rest of the states lies in shells that aren't named, such as most elements' outer s, or in no orbital, as between the atoms. Most metals' empty p shells aren't projected on, so their neighbours' counts and shares take in part of that weight.", "The d shells of Nd and Er are wide enough to take in part of the neighbours' states, so their weight in the filled states can be too high.", "The remaining notes are on the crystal's structure and ground state.", "Nd and Er are calculated as trivalent, with their 4f electrons held in the core, so those moments and levels are left out. Their PAW files are pslibrary's, regenerated with an added f projector that was set by agreement with VASP.", "The gap in r²SCAN is usually too narrow, but the 4f levels that are left out, above all Pr's and Tb's, can really lie inside a wide gap, and make the real one narrower still."], "values": {"filled_shells": {"Nd 5d": {"electrons_per_atom": 1.8, "centre_eV": null, "lower_mark_eV": null, "upper_mark_eV": -1.0}, "Er 5d": {"electrons_per_atom": 1.8, "centre_eV": null, "lower_mark_eV": null, "upper_mark_eV": -1.1}, "S 3p": {"electrons_per_atom": 4.9, "centre_eV": -1.39, "lower_mark_eV": -2.5, "upper_mark_eV": -0.4}}, "shares_within_0.3_eV_of_the_valence_band_top_percent": {"S 3p": 96, "Nd 5d": 1, "Er 5d": 1, "the rest": 2}, "shares_within_0.3_eV_of_the_conduction_band_bottom_percent": {"Nd 5d": 61, "Er 5d": 19, "S 3p": 10, "the rest": 10}, "shares_of_the_highest_filled_state_percent": {"S 3p": 98, "the rest": 1}, "shares_of_the_lowest_empty_state_percent": {"Nd 5d": 61, "Er 5d": 20, "S 3p": 8, "the rest": 11}}, "structure": {"cell": {"a": 7.034, "b": 12.184, "c": 7.04, "beta": 109.48}, "sites": [["Na", "2a", 0, 0, 0], ["Na", "4g", 0, 0.3336, 0], ["Nd", "4h", 0, 0.1666, 0.5], ["Er", "2d", 0, 0.5, 0.5], ["S", "4i", 0.255, 0, 0.731], ["S", "8j", 0.2387, 0.3388, 0.7326]], "relaxed_in": "r²SCAN", "starting_structure": "a calculated one from the Alexandria database"}, "ground_state": {"method": "r²SCAN", "program": "our DFT code", "energy_above_hull_meV_per_atom": 6, "magnetic_order_without_4f_moments": "none"}, "notes_on_the_results": {"notes": ["Part of Nd 5d lies far down, among the s bands, which pull its lower mark down to −10.6 eV, and can pull its centre too, which comes out at −2.66 eV, so neither is given as a value.", "Part of Er 5d lies far down, among the s bands, which pull its lower mark down to −11.0 eV, and can pull its centre too, which comes out at −2.83 eV, so neither is given as a value."]}, "run_times": {"this_property": ["Our DFT code, r²SCAN single point with density of states (12 atoms, 100 k-points, 900-point k-mesh for the density of states): 52 s on 16 vCPUs (Intel Xeon)."]}}